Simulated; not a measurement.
{"formula": "AgMgIrF6", "space_group": "P-31c", "property": "phonon spectrum", "method": {"name": "harmonic phonons by finite displacements in r²SCAN", "program": "The DFT code for the forces and phonopy 4.13 for the interpolation, with our own scripts for the force constants and sums", "known_error": "In our tests of r²SCAN on insulators without moments, the highest optical frequency at Γ, without any longitudinal shift, was typically 1.3% from the measured one (91 crystals) and the entropy at 298 K 1.2% (62), with nine in ten within about 6 and 4%, but one soft polar mode was 30% too low."}, "notes": ["The force constants are from frozen waves at 4 distinct wavevectors, on a superlattice that is at least 10 Å across.", "The LO–TO splitting is from Born charges and ε∞ found by perturbation theory with r²SCAN.", "The optical frequencies at Γ are without the shift of the longitudinal modes.", "The sums over the modes are given whether or not the crystal survives to each temperature, and leave out anharmonicity and thermal expansion.", "An instability between the calculated wavevectors could be missed, as could a weak one to a uniform strain.", "The Debye temperature is that of a Debye spectrum with the same mean frequency, and can lie far from the usual one, which rests on the sound waves.", "The dispersion's lines are in the reciprocal axes of the conventional cell, and run from Γ up to the wave that doubles the primitive cell. A point with * is interpolated, which is least sure for the lowest branches, and can make a real mode imaginary. At ζ = 0 the longitudinal modes have their shift for that direction.", "The values leave out spin–orbit coupling.", "The remaining notes are on the crystal's structure and ground state.", "r²SCAN puts Cu's and Ag's filled d levels too high, so such a compound's gap is typically 1 to 2 eV too narrow, and can close.", "With spin–orbit coupling a gap in r²SCAN is usually too narrow, so it needn't be nearer the real one than the gap without."], "values": {"has_imaginary_modes": false, "highest_frequency_cm-1": 552, "optical_frequencies_at_gamma_cm-1": [42, 42, 60, 74, 74, 86, 89, 89, 113, 150, 150, 153, 153, 181, 181, 192, 198, 199, 199, 204, 204, 208, 211, 260, 260, 266, 266, 301, 301, 310, 310, 377, 382, 394, 395, 433, 433, 434, 434, 465, 465, 472, 472, 493, 494, 494, 499, 499, 530, 530, 551], "highest_longitudinal_frequency_at_gamma_cm-1": 552, "frequencies_at_zone_boundary_cm-1": {"A": [26, 26, 26, 26, 43, 43, 83, 83, 83, 83, 109, 109, 151, 151, 151, 151, 182, 182, 195, 195, 202, 202, 202, 202, 210, 210, 263, 263, 263, 263, 306, 306, 306, 306, 381, 381, 395, 395, 434, 434, 434, 434, 468, 468, 468, 468, 497, 497, 497, 497, 530, 530, 551, 551], "M": [38, 40, 44, 57, 68, 77, 78, 78, 83, 85, 94, 110, 112, 119, 141, 142, 163, 171, 173, 180, 181, 185, 207, 210, 219, 228, 260, 267, 279, 279, 310, 311, 313, 314, 384, 389, 390, 392, 428, 429, 449, 455, 469, 480, 480, 486, 498, 498, 505, 506, 511, 524, 537, 543], "L": [41, 41, 54, 54, 63, 63, 78, 78, 87, 87, 102, 102, 116, 116, 142, 142, 169, 169, 175, 175, 183, 183, 208, 208, 224, 224, 264, 264, 279, 279, 310, 310, 314, 314, 386, 386, 391, 391, 429, 429, 452, 452, 475, 475, 482, 482, 499, 499, 505, 505, 519, 519, 538, 538]}, "dispersion_cm-1": {"(ζ, 0, 0)": {"ζ = 0": [0, 0, 0, 42, 42, 60, 74, 74, 87, 89, 100, 113, 150, 150, 153, 153, 181, 181, 192, 198, 199, 203, 204, 204, 208, 211, 260, 260, 266, 269, 301, 301, 310, 310, 377, 382, 394, 395, 433, 433, 434, 459, 465, 465, 472, 493, 494, 494, 499, 499, 530, 530, 551, 552], "ζ = 1/4*": [25, 35, 41, 45, 63, 70, 78, 78, 80, 88, 95, 113, 129, 132, 147, 152, 166, 166, 180, 183, 191, 192, 209, 212, 223, 225, 260, 261, 268, 271, 306, 308, 311, 313, 383, 386, 389, 393, 430, 432, 444, 456, 472, 478, 479, 484, 489, 496, 501, 501, 528, 532, 534, 549], "ζ = 1/2": [38, 40, 44, 57, 68, 77, 78, 78, 83, 85, 94, 110, 112, 119, 141, 142, 163, 171, 173, 180, 181, 185, 207, 210, 219, 228, 260, 267, 279, 279, 310, 311, 313, 314, 384, 389, 390, 392, 428, 429, 449, 455, 469, 480, 480, 486, 498, 498, 505, 506, 511, 524, 537, 543]}, "(ζ, ζ, 0)": {"ζ = 0": [0, 0, 0, 42, 42, 60, 74, 74, 87, 89, 100, 113, 150, 150, 153, 153, 181, 181, 192, 198, 199, 203, 204, 204, 208, 211, 260, 260, 266, 269, 301, 301, 310, 310, 377, 382, 394, 395, 433, 433, 434, 459, 465, 465, 472, 493, 494, 494, 499, 499, 530, 530, 551, 552], "ζ = 1/3*": [56, 56, 64, 64, 70, 70, 76, 76, 80, 81, 87, 99, 127, 127, 139, 141, 144, 144, 181, 181, 189, 192, 194, 194, 236, 236, 264, 264, 275, 275, 308, 308, 322, 328, 386, 386, 390, 390, 432, 434, 440, 440, 472, 472, 493, 493, 493, 494, 508, 510, 510, 526, 537, 537], "ζ = 1/2": [38, 40, 44, 57, 68, 77, 78, 78, 83, 85, 94, 110, 112, 119, 141, 142, 163, 171, 173, 180, 181, 185, 207, 210, 219, 228, 260, 267, 279, 279, 310, 311, 313, 314, 384, 389, 390, 392, 428, 429, 449, 455, 469, 480, 480, 486, 498, 498, 505, 506, 511, 524, 537, 543]}, "(0, 0, ζ)": {"ζ = 0": [0, 0, 0, 42, 42, 60, 74, 74, 89, 89, 105, 113, 150, 150, 153, 153, 181, 182, 192, 198, 199, 199, 204, 204, 208, 211, 260, 260, 266, 266, 301, 301, 310, 310, 381, 382, 394, 395, 433, 433, 434, 434, 465, 465, 472, 472, 494, 494, 499, 499, 530, 530, 551, 551], "ζ = 1/4*": [13, 13, 23, 37, 37, 56, 77, 77, 87, 87, 106, 111, 150, 150, 153, 153, 181, 182, 192, 197, 200, 200, 204, 204, 208, 210, 261, 261, 265, 265, 303, 303, 309, 309, 381, 381, 394, 395, 433, 433, 434, 434, 466, 466, 471, 471, 495, 495, 499, 499, 530, 530, 551, 551], "ζ = 1/2": [26, 26, 26, 26, 43, 43, 83, 83, 83, 83, 109, 109, 151, 151, 151, 151, 182, 182, 195, 195, 202, 202, 202, 202, 210, 210, 263, 263, 263, 263, 306, 306, 306, 306, 381, 381, 395, 395, 434, 434, 434, 434, 468, 468, 468, 468, 497, 497, 497, 497, 530, 530, 551, 551]}}, "density_of_states": {"bin_width_cm-1": 40, "percent_of_modes": [3, 12, 10, 6, 11, 7, 7, 7, 1, 7, 4, 8, 11, 7]}, "mean_frequency_cm-1": 277, "mean_frequency_by_element_cm-1": {"Ag": 86, "Mg": 333, "Ir": 172, "F": 318}, "debye_temperature_of_the_mean_frequency_K": 532, "widest_gap_cm-1": 47, "branch_groups": [{"branches": 26, "range_cm-1": [0, 237], "kinetic_energy_percent": {"F": 54, "Ag": 23, "Ir": 17}}, {"branches": 4, "range_cm-1": [258, 279], "kinetic_energy_percent": {"F": 63, "Mg": 29}}, {"branches": 4, "range_cm-1": [301, 330], "kinetic_energy_percent": {"F": 95}}, {"branches": 4, "range_cm-1": [377, 395], "kinetic_energy_percent": {"F": 77, "Mg": 22}}, {"branches": 16, "range_cm-1": [428, 552], "kinetic_energy_percent": {"F": 78, "Mg": 15}}], "zero_point_energy_meV_per_atom": 51.6, "vibrational_free_energy_meV_per_atom": {"50 K": 51, "100 K": 48, "200 K": 34, "298 K": 11, "600 K": -98, "1000 K": -299}, "vibrational_entropy_J_per_K_mol_atoms": {"50 K": 3.3, "100 K": 8.6, "200 K": 18.4, "298 K": 26.1, "600 K": 41.9, "1000 K": 54.2}, "isochoric_heat_capacity_J_per_K_mol_atoms": {"50 K": 5.2, "100 K": 10.6, "200 K": 17.6, "298 K": 20.9, "600 K": 23.8, "1000 K": 24.5}, "isochoric_specific_heat_at_298_K_J_per_g_K": 0.428, "mean_on_site_force_constant_N_per_m": {"Ag": 56, "Mg": 182, "Ir": 629, "F": 139}, "rms_displacement_along_one_axis_at_298_K_Å": {"Ag": 0.123, "Mg": 0.114, "Ir": 0.1, "F": 0.136}, "rms_displacement_along_one_axis_at_0_K_Å": {"Ag": 0.046, "Mg": 0.055, "Ir": 0.033, "F": 0.065}, "rms_displacement_by_axis_at_298_K_Å": {"Ag": {"c": 0.107, "perpendicular to c": 0.13}, "Mg": {"c": 0.137, "perpendicular to c": 0.101}, "Ir": {"c": 0.115, "perpendicular to c": 0.092}, "F": {"c": 0.151, "perpendicular to c": 0.127}}}, "structure": {"cell": {"a": 5.311, "c": 10.401}, "sites": [["Ag", "2b", 0, 0, 0], ["Mg", "2c", "1/3", "2/3", 0.25], ["Ir", "2d", "2/3", "1/3", 0.25], ["F", "12i", 0.0028, 0.3584, 0.1488]], "relaxed_in": "r²SCAN", "starting_structure": "a calculated one from the Alexandria database"}, "ground_state": {"method": "r²SCAN", "program": "dft", "energy_above_hull_meV_per_atom": 59, "magnetic_order": "none"}, "notes_on_the_results": {"notes": ["The zone's boundary is listed only where a wave doubles the cell. The softest mode there has 48% of its kinetic energy on Ir, 28% on F and 19% on Ag, and moves the atoms mostly perpendicular to c."]}, "run_times": {"this_property": ["r²SCAN single point (18 atoms, 96 k-points): 24 s on 4 vCPUs (Intel Xeon).", "r²SCAN single point, 47 runs: from 16 s (18 atoms, 96 k-points) to 63 s (36 atoms, 48 k-points) on 16 vCPUs, summing to 25 min.", "r²SCAN DFPT permittivity and Born charges with their ground state (18 atoms, 75 k-points, further k-points of its own for the field's response): 36 s on 16 vCPUs (Intel Xeon).", "phonopy, phonon spectrum and thermal properties from given force constants (18 atoms): 5 s on 4 vCPUs (AMD EPYC).", "phonopy, phonon density of states from given force constants (18 atoms): 2 s on 4 vCPUs (AMD EPYC).", "phonopy, phonon dispersion from given force constants (18 atoms): 2 s on 4 vCPUs (AMD EPYC).", "Together these used 6.9 vCPU-hours."]}}